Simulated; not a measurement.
{"formula": "AgAlS2", "space_group": "I-42d", "property": "relaxed structure and formation energy", "method": {"name": "r²SCAN", "program": "dft", "known_error": "On compounds other than oxides and halides in our tests, it missed measured formation enthalpies by 0.06 eV per atom and volumes by 1.6% on average. Its competing phases and elements may have used one too. Put on one zero, their energies agreed within 0.13 meV per atom in nine of ten, but about one magnetic run in fifty ended in another state."}, "notes": ["A learned potential took the relaxation's first steps, and DFT finished it. No distortion of lower symmetry was looked for, except any that an order of spins or orbitals brings, so the crystal may be unstable against one.", "The hull is built from a list of measured and predicted phases of these elements, in the same method. Most of those were relaxed by a learned potential and then loosely by DFT, which in a few left the potential's cell as it was.", "In our tests the cohesive energies of 22 transition metals missed by 0.4 eV per atom on average, and a compound carries its elements' errors in proportion.", "The formation energy is relative to fcc Ag, fcc Al and orthorhombic S₈.", "r²SCAN puts Cu's and Ag's filled d levels too high, so such a compound's gap is typically 0.6 to 1.1 eV too narrow, and can close."], "values": {"formation_energy_eV_per_atom": -0.913, "energy_above_hull_meV_per_atom": 0, "cohesive_energy_eV_per_atom": 4.01, "band_gap_eV": 2.5, "gap_is_direct": false, "least_direct_gap_eV": 2.52, "density_g_per_cm3": 3.89, "volume_Å3_per_atom": 21.24, "magnetic_order": "none", "dimensions_of_bonding": 3, "is_polar": false, "nearest_neighbours_Å": {"Al–S": 2.26, "Ag–S": 2.57}, "neighbours": {"Ag": "4 S at 2.57 Å [AgS₄ tetrahedron, angles 105 to 120°]", "Al": "4 S at 2.26 Å [AlS₄ tetrahedron]", "S": "2 Al at 2.26 Å (117° apart) and 2 Ag at 2.57 Å"}, "shortest_distances_of_other_pairs_Å": {"Ag–Ag": 3.86, "Ag–Al": 3.86, "Al–Al": 3.86}, "lowest_mixture_of_other_formulas": [{"formula": "Al2S3", "space_group": "I4_1/amd", "share_of_atoms": 0.556, "formation_energy_eV_per_atom": -1.244, "structure_is_from": "the Materials Project"}, {"formula": "Ag9AlS6", "space_group": "P1", "share_of_atoms": 0.444, "formation_energy_eV_per_atom": -0.32, "structure_is_from": "Alexandria"}], "energy_above_that_mixture_meV_per_atom": -79}, "measured": ["Measured at an unlisted temperature: a = 5.695 Å and c = 10.260 Å (Hahn et al., Zeitschrift für anorganische und allgemeine Chemie, 1953; COD 1509153). The relaxed volume is 2.1% larger. In the measured cell, the relaxed fractional coordinates put every atom within 0.03 Å of its measured place.", "The measured band gap is 3.19 eV, the energy of the direct band-edge exciton, at 300 K, by thermoreflectance spectroscopy, on a single crystal, taken here to be of the form with space group I-42d (Ho and Pan, AIP Advances, 2012).", "A measured gap includes the effects of vibrations and of spin–orbit coupling, which usually narrow it, and an optical one is lower again by the exciton's binding. Where the gap is indirect, a value that isn't said to be direct or indirect may be the lowest direct gap.", "Measured: band gap 3.13 eV (chalcopyrite).", "Measured: band gap 3.13 eV (single crystal, room-temperature gap).", "Measured: density 3.94 g/cm³ (chalcopyrite).", "Measured: volume 20.80 Å³/atom (diffraction)."], "structure": {"cell": {"a": 5.732, "c": 10.34}, "sites": [["Ag", "4a", 0, 0, 0], ["Al", "4b", 0, 0, 0.5], ["S", "8d", 0.2953, 0.25, 0.125]], "relaxed_in": "r²SCAN", "before_relaxation": {"source": "a measured one from the Crystallography Open Database", "space_group": "I-42d", "cell": {"a": 5.695, "c": 10.26}, "sites": [["Ag", "4a", 0, 0, 0], ["Al", "4b", 0, 0, 0.5], ["S", "8d", 0.3, 0.25, 0.125]]}}, "notes_on_the_results": {"notes": ["Through its 4 S, Ag shares corners with 4 Ag (Ag–S–Ag 97°) and 8 Al. Through its 4 S, Al shares corners with 8 Ag and 4 Al (Al–S–Al 117°).", "Another structure of this formula, one built by analogy with a form of AgInS₂, in space group Pna2_1, lies 3 meV per atom above the crystal, which counts as a tie, and has nearly the same volume.", "The relaxed crystal is itself among the listed phases, one from the Materials Project, and the Materials Project or the COD lists a sample in its space group.", "No moments survive from a start with parallel spins.", "The band gap is indirect, from a point near k = (0.57, 0, 0) to Γ. The least direct gap lies at Γ. Here k is in the reciprocal axes of the conventional cell."]}, "run_times": {"relaxation_and_ground_state": ["r²SCAN single point, 2 runs (8 atoms): 5 s (245 k-points) and 6 s (75 k-points, spin-polarised) on 4 vCPUs (AMD EPYC).", "r²SCAN relaxation (8 atoms, 75 k-points, 4 steps): 5 s on 4 vCPUs (AMD EPYC).", "r²SCAN single point with band energies, 2 runs (8 atoms, 75 k-points): 5 s (bands at 39 k-points) and 5 s (bands at 30 k-points) on 4 vCPUs (AMD EPYC).", "Together these used 1.7 vCPU-minutes."]}}